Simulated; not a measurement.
{"formula": "BiSb3Te6", "space_group": "Cm", "property": "point defect", "of": {"defect": "Bi on Sb's site", "site": ["Sb", "2a", 0.6881, 0, 0.8981]}, "method": {"name": "DD-RSH-CAM supercell at one k-point, with the atoms held where r²SCAN+rVV10 left them after a search in PBEsol, and corrected for its size", "program": "VASP 6.6.1, with our DFT code for the band gap and the permittivities, and pydefect 0.10.1 for the correction", "known_error": "This sort of defect wasn't checked systematically, but donors' levels deeper than 0.1 eV were 0.4 eV from measured ones on average, and anion vacancies' 0.2 eV."}, "notes": ["Those differ slightly, which adds to the error of any difference between the runs, and can by itself fail a check.", "An electron that might trap itself beside it wasn't sought. Only the nearest neighbours are listed, so longer bonds may be left out.", "The remaining notes are on the crystal's structure and ground state.", "The ground state's two gaps alone don't show whether spin–orbit coupling has inverted the bands.", "Without spin–orbit coupling, the gap in r²SCAN+rVV10 of a compound of Pb, Bi or Po can be far wider than the real one, as it is in PbTe and Bi₂Te₃.", "With spin–orbit coupling a gap in r²SCAN+rVV10 is usually too narrow, unless the bands are inverted, so it needn't be nearer the real one than the gap without."], "caution": "Some of these results are doubtful; see the notes after them.", "values": {"host_band_gap_eV": 0.37, "stable_charges": [0], "transition_levels": []}, "structure": {"cell": {"a": 20.88, "b": 4.313, "c": 7.473, "beta": 96.87}, "sites": [["Bi", "2a", 0, 0, 0], ["Sb", "2a", 0.1931, 0, 0.3981], ["Sb", "2a", 0.4961, 0, 0.5022], ["Sb", "2a", 0.6881, 0, 0.8981], ["Te", "2a", 0.095, 0, 0.6962], ["Te", "2a", 0.2715, 0, 0.0896], ["Te", "2a", 0.4147, 0, 0.7988], ["Te", "2a", 0.5965, 0, 0.2028], ["Te", "2a", 0.7718, 0, 0.5937], ["Te", "2a", 0.9153, 0, 0.3132]], "relaxed_in": "r²SCAN+rVV10", "starting_structure": "a calculated one from the Alexandria database"}, "ground_state": {"method": "r²SCAN+rVV10", "program": "our DFT code", "energy_above_hull_meV_per_atom": 0, "magnetic_order": "none"}, "notes_on_the_results": {"notes": ["Charges from +2 to −2 were calculated, in a supercell of 50 atoms whose images lie 11.4 Å apart. There, at one mean-value k-point, away from Γ, VASP relaxed 15 defect structures with PBEsol, and then, with r²SCAN+rVV10, the best at each charge that the defect held. A relaxation stops, often at its first step in the second functional, once it is predicted to gain under 4 meV more in the first or 8 meV in the second, and that gain is counted. One that runs out of steps may have up to 50 meV left. The size correction (after Kumagai and Oba) uses a static permittivity of 24 to 196 by axis, from our DFT code's perturbation theory with r²SCAN. That functional gives this crystal a direct gap of only 0.38 eV, so the permittivity is a rough one, from a coarse k-mesh that avoids the points of high symmetry. Of three sites it is on the one that is lowest at a charge of 0, by 0.01 and 0.01 eV in PBEsol. Its other charges were started only there, and on another site its levels may differ.", "VASP then ran DD-RSH-CAM on one of the defect's structures and on the perfect cell, with the atoms held. Those are the states that were stable in r²SCAN or might become so, and the hybrid hasn't tested any other charge. The valence-band top is the perfect cell's highest level, moved by r²SCAN's step from its k-point to the true top, and the gap of 0.4 eV is DD-RSH-CAM's by our DFT code. These values leave out spin–orbit coupling, which narrows the ground state's gap by 0.29 eV. DD-RSH-CAM's share of exact exchange falls from 100% at short range to 3% at long range, which is the inverse of the crystal's electronic permittivity, and is half way between at 0.4 Å.", "The defect is neutral at every Fermi level, with no level found in the gap. No positive state was found to be stable in the gap. No negative state was found to be stable in the gap.", "Counting from the valence-band top, the study from r²SCAN+rVV10's energies, in HSE06's gap of 0.5 eV, has no level in the gap.", "At a charge of 0, it has 6 Te at 3.10 to 3.23 Å, where Sb had 6 Te at 3.02 to 3.16 Å."]}, "run_times": {"this_property": ["Our DFT code, r²SCAN DFPT permittivity and Born charges with their ground state (10 atoms, 135 k-points, 675-point k-mesh for the density and further k-points of its own for the field's response): 6.2 min on 16 vCPUs (AMD EPYC).", "Our DFT code, RPA@r²SCAN dielectric matrix at one q-point with its ground state (10 atoms, 4 k-points, 1,394 empty bands, 150 eV screening cutoff): 57 s on 16 vCPUs (AMD EPYC).", "Our DFT code, DD-RSH-CAM single point (10 atoms, 64 k-points): 4.8 min on 16 vCPUs (AMD EPYC).", "Our DFT code, DD-RSH-CAM's screened stand-in single point with band energies (10 atoms, 64 k-points, bands at 7 k-points): 9.8 min on 16 vCPUs (AMD EPYC).", "Our DFT code, r²SCAN single point, 2 runs (10 atoms): 8 s (36 k-points) and 26 s (135 k-points) on 4 vCPUs (AMD EPYC).", "Our DFT code, r²SCAN single point with band energies (10 atoms, 80 k-points, bands at 130 k-points): 25 s on 16 vCPUs (AMD EPYC).", "Our DFT code, r²SCAN single point with band energies, 3 runs (10 atoms): from 19 s (64 k-points, bands at 4 k-points) to 23 s (80 k-points, bands at 5 k-points) on 4 vCPUs (AMD EPYC), summing to 63 s.", "Our DFT code, HSE06 single point with band energies (10 atoms, 64 k-points, bands at 6 k-points): 6.8 min on 16 vCPUs (AMD EPYC).", "Our DFT code, r²SCAN DFPT permittivity and Born charges with their ground state (10 atoms, 25 k-points): 2.1 min on 16 vCPUs (AMD EPYC).", "Our DFT code, r²SCAN DFPT Γ-point phonons with their ground state (10 atoms, 25 k-points): 9.8 min on 16 vCPUs (AMD EPYC).", "pydefect, finite-size charge corrections, 12 runs: 2 to 4 s each on 4 vCPUs (Intel Xeon), summing to 30 s.", "Its runs, timed or not, include those on the perfect crystal, and the semilocal search for the defect's structures."]}}